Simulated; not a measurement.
{"formula": "Ba2Co4O7Cl", "space_group": "P-1", "property": "a calculation that gave no result", "of": {"calculation": "harmonic phonons", "settings": {"functional": "r2SCAN+U", "listed": true}}, "method": {"name": "harmonic phonons, for the crystal as relaxed in r²SCAN+U (U = 2.3 eV on Co)", "program": "dft"}, "notes": ["The remaining notes are on the crystal's structure and ground state.", "r²SCAN+U can choose the wrong magnetic order, or give one to a crystal that really has none.", "With a U, an order of the d orbitals can distort a crystal far more than it really does."], "caution": "Some of these results are doubtful; see the notes after them.", "structure": {"cell": {"a": 5.725, "b": 5.74, "c": 15.554, "alpha": 79.56, "beta": 79.41, "gamma": 60.11}, "sites": [["Ba", "2i", 0.0692, 0.0708, 0.7908], ["Ba", "2i", 0.2129, 0.2102, 0.3642], ["Co", "1a", 0, 0, 0], ["Co", "1c", 0, 0.5, 0], ["Co", "1d", 0.5, 0, 0], ["Co", "1e", 0.5, 0.5, 0], ["Co", "2i", 0.2823, 0.28, 0.1552], ["Co", "2i", 0.3964, 0.3981, 0.809], ["Cl", "2i", 0.139, 0.142, 0.5803], ["O", "2i", 0.0522, 0.5899, 0.769], ["O", "2i", 0.1561, 0.1582, 0.0705], ["O", "2i", 0.1577, 0.6144, 0.0711], ["O", "2i", 0.3547, 0.3542, 0.9361], ["O", "2i", 0.3845, 0.8426, 0.9295], ["O", "2i", 0.4098, 0.9443, 0.2299], ["O", "2i", 0.4152, 0.4061, 0.2311]], "relaxed_in": "r²SCAN+U (U = 2.3 eV on Co)", "starting_structure": "a calculated one from the Materials Project"}, "ground_state": {"method": "r²SCAN+U", "program": "dft", "energy_above_hull_meV_per_atom": 23, "magnetic_order": "ferromagnetic", "kind_of_order_is_decided_in_this_method": false}, "notes_on_the_results": {"notes": ["Those differ slightly, which adds to the error of any difference between the runs, and can by itself fail a check.", "It was stopped before it finished.", "The remaining notes are on the crystal's structure and ground state.", "The crystal's structure is within 0.1 Å of space group R-3m.", "The crystal's relaxation began in space group R-3m with 28 atoms in the primitive cell, and didn't keep that symmetry.", "The magnetic order is undecided, since a search that included doubled cells couldn't be completed, and an order in one may lie lower.", "The ground state's Fermi level lies about 0.1 eV above a gap of about 0.5 eV, with 1 electron between them for every 28 atoms, and about 0.1 eV below a gap of about 1.5 eV, with 1 hole between them for every 28 atoms. A functional without exact exchange, or a high symmetry, can spread out a carrier that the real crystal traps.", "The crystal comes out as a metal with its U, which suits insulators: a U favours moments, and an order of charges or orbitals that would open a gap can be missed."]}, "run_times": {"this_calculation": ["r²SCAN+U single point, 97 runs (spin-polarised): from 94 s (28 atoms, 128 k-points) to 57 min (56 atoms, 64 k-points) on 16 vCPUs, summing to 23 h.", "r²SCAN+U single point, 40 runs (spin-polarised): from 10 min (28 atoms, 128 k-points) to 97 min (56 atoms, 64 k-points) on 16 vCPUs, summing to 22 h.", "r²SCAN+U single point (28 atoms, 128 k-points, spin-polarised): 18 min on 32 vCPUs (Intel Xeon).", "r²SCAN+U single point, with its SCF unconverged, 134 runs (56 atoms, 64 k-points, spin-polarised): 38 min to 3.1 h each on 16 vCPUs, summing to 163 h.", "Together these used 3336 vCPU-hours."]}}